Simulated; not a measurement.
{"material": "amorphous SiO₂/largely crystalline HfO₂ with an oxide layer of 50% Ge and 50% Rb, at 3.6×10¹⁴ cations/cm²", "family": "thinner and thicker dipole layers between amorphous silica and largely crystalline hafnia", "design": {"dopant": "Rb", "codopant": "Ge", "share": 50, "cations": 4}, "added_cations_1e14_per_cm2": {"Ge": 1.81, "Rb": 1.81}, "method": "Learned potentials made this structure. NEP89 quenched the two films, and PET-MAD relaxed them, and then, with every mass set to 25 u, melted the middle of the stack at 5000 K, held it at 3200 K for 4.5 ps, cooled it to 1400 K in 9 ps and then to 100 K, and relaxed it. r²SCAN at 500 eV (PAW, Γ point, dipole correction) then relaxed it for up to 12 steps, towards 0.12 eV/Å. Atoms tagged 0 stayed where the potentials put them, and those tagged 2 moved as one body. The undoped stacks' and crystalline oxides' values were calculated beforehand in the DFT code, with the same PAW files. A threshold shift is the vacuum step of a blank, which is the same stack with a layer of HfO₂, less this stack's. The blank's layer has as many cations as this one. What HSE06 adds to the blank is taken from a blank with eight. No cell was tested for whether bonds still join the silica to the hafnia.", "check_against_measurements": "At this dose the method failed its check. With La, Al and Y, mean shifts from the blank were 0.165 V off, where predicting no shift gives 0.166, though the three came out in the measured order. From the stack with no layer, which wasn't the check's zero, they were 0.05 V off. The measured values were interpolated or scaled from other doses, and the other elements and quantities are unchecked at this one. No measured shift was compared for Ge. No measured shift was compared for Rb.", "limits": "There is no silicon channel, gate metal or fixed charge, and the layer was put at the interface by hand. The potentials have no explicit long-range electrostatics. PET-MAD's energies favour large dipoles more than r²SCAN's do, so it probably exaggerates differences between layers. The slab's free faces can set its gap. The melt's height is fixed by an assumed volume for each oxide, which the added thickness mostly repeats.", "note": "This is one small glass. Its step scatters from glass to glass by 0.6 to 1.2 V, depending on the layer, so only the mean of many is a prediction. A state's shares are as the DFT code divides it among the atoms, and another division would give other shares.", "zero_of_the_shifts": "The blank only adds HfO₂ to HfO₂, which should shift nothing, yet its vacuum step lies 0.21 ± 0.05 V from that of the stack with no layer, for an unknown cause. So the zero of these shifts is unsure by about that much, and those from the blank were mostly more negative than the measured ones.", "threshold_shift_of_all_cells_V": {"mean": -0.811, "standard_error": 0.086, "cells": 125, "mean_from_the_stack_with_no_layer": -0.596}, "r2SCAN": {"vacuum_step_hafnia_less_silica_eV": 0.809, "slab_gap_eV": 2.988, "highest_filled_state_shares": {"O": 0.94, "Si": 0.0, "Hf": 0.05, "Ge": 0.0, "Rb": 0.0}, "lowest_empty_state_shares": {"O": 0.71, "Si": 0.23, "Hf": 0.03, "Ge": 0.0, "Rb": 0.03}, "threshold_shift_V": -2.515, "largest_force_left_eV_per_angstrom": 0.125, "dopants": {"Ge": {"effective_coordination_number": 4.44, "oxygen_bond_angstrom": 1.813, "share_of_its_oxygens_on_Si": 0.0, "share_of_its_oxygens_on_Hf": 1.0}, "Rb": {"effective_coordination_number": 6.58, "oxygen_bond_angstrom": 2.948, "share_of_its_oxygens_on_Si": 0.67, "share_of_its_oxygens_on_Hf": 0.5}}, "Si_O_Si_bridges": 46, "oxygens_on_one_Si": 4, "O_O_bonds": 0}, "structure_from_the_learned_potentials": {"cell_angstrom": [10.5, 10.5, 28.0], "elements": "O O O O O Si Si O Si Si Si Si O O O O O O Si O O O Si O Si Si O Si Si O O O O O O Si O O O O Si O O O O Si Si Si O O O Si Si Si O O O O O O O Si O O O Si O O Si Si O O Hf Hf O Hf Hf O Hf O O O O O Hf O O O O Hf O O Hf Hf Hf Hf Hf O Hf O O Hf Hf O O O O O O O O Hf O O Hf O Hf O O O O O Hf O O Hf O O O O O Hf O O O O Hf O Hf O O O Hf O O O Ge O Ge O Rb O Rb", "tags": "111000101010110100111100010011000101110011101011010100111101110001110000212121122211121111122121111122212111222222222221211111122122211121121222111111111", "positions_angstrom": [[7.655, 0.51, 10.149], [1.346, 8.072, 9.649], [9.693, 8.96, 12.963], [3.056, 2.138, 5.301], [9.836, 2.84, 7.594], [6.588, 8.017, 8.55], [9.469, 8.005, 11.682], [6.633, 6.939, 7.346], [2.537, 9.168, 9.955], [5.746, 5.693, 6.858], [5.613, 3.621, 11.347], [9.728, 3.36, 6.039], [9.416, 9.075, 10.421], [3.959, 1.191, 13.905], [7.892, 8.933, 8.396], [1.94, 10.355, 10.852], [4.562, 0.267, 6.468], [6.863, 2.815, 7.534], [6.596, 6.636, 11.391], [2.108, 2.395, 11.679], [6.699, 2.503, 11.852], [6.416, 7.279, 9.944], [1.737, 2.535, 6.134], [1.404, 1.349, 7.211], [3.181, 6.99, 6.714], [1.835, 6.604, 9.16], [0.522, 5.616, 8.543], [4.098, 9.515, 7.335], [9.558, 0.041, 13.263], [4.151, 9.116, 13.482], [2.936, 9.624, 8.486], [5.341, 8.984, 8.224], [10.031, 4.957, 6.164], [0.114, 0.91, 12.37], [1.696, 6.51, 6.313], [1.162, 1.213, 11.164], [3.736, 8.539, 10.841], [2.686, 7.128, 12.75], [3.284, 7.019, 8.348], [5.412, 4.876, 8.22], [4.985, 0.019, 13.588], [0.43, 1.691, 9.771], [6.508, 5.0, 11.345], [1.871, 3.975, 6.903], [4.22, 3.856, 12.132], [6.883, 3.196, 5.939], [1.649, 6.21, 11.924], [2.68, 3.541, 12.686], [3.531, 8.483, 6.212], [3.835, 6.434, 17.349], [0.426, 2.668, 5.179], [4.012, 7.995, 12.35], [5.512, 3.273, 8.334], [0.095, 1.511, 8.166], [0.157, 6.868, 11.75], [8.102, 7.101, 11.857], [2.301, 5.834, 10.479], [1.542, 4.744, 12.553], [6.562, 4.777, 5.809], [5.672, 0.105, 12.045], [8.105, 0.648, 12.742], [8.662, 10.018, 9.277], [9.449, 0.382, 8.068], [4.343, 6.039, 6.134], [8.344, 2.953, 5.331], [6.984, 0.914, 11.588], [5.327, 2.974, 9.888], [5.393, 7.132, 12.339], [0.892, 5.282, 7.004], [4.426, 1.811, 6.092], [4.299, 2.592, 7.515], [5.72, 2.302, 5.244], [7.433, 1.768, 22.391], [0.474, 2.525, 18.623], [2.18, 0.625, 22.811], [0.522, 8.076, 18.668], [3.933, 1.775, 22.391], [5.999, 6.81, 18.53], [9.32, 0.035, 17.394], [2.177, 5.878, 22.818], [0.43, 3.028, 20.812], [9.18, 8.318, 22.76], [0.113, 9.103, 17.046], [9.165, 6.83, 18.779], [3.882, 2.567, 18.644], [5.685, 0.624, 22.814], [6.154, 0.047, 14.707], [8.744, 5.821, 16.258], [3.572, 3.833, 16.988], [7.488, 2.62, 18.727], [0.216, 1.36, 17.048], [0.428, 5.554, 21.004], [3.928, 7.028, 22.388], [4.223, 2.708, 15.34], [9.181, 9.686, 21.282], [7.623, 1.536, 14.87], [7.546, 8.042, 18.752], [7.544, 1.21, 16.826], [7.496, 4.556, 15.462], [9.143, 4.208, 19.083], [9.178, 5.876, 22.821], [0.43, 1.771, 22.391], [5.682, 9.689, 21.286], [5.754, 1.529, 18.841], [5.68, 5.88, 22.818], [2.207, 9.303, 19.123], [2.231, 1.598, 18.841], [4.314, 1.388, 16.8], [7.433, 0.303, 20.993], [5.68, 3.067, 22.766], [9.181, 3.063, 22.774], [2.18, 9.692, 21.282], [2.177, 8.32, 22.754], [0.429, 8.28, 20.801], [7.431, 7.025, 22.391], [0.429, 0.306, 20.996], [9.18, 4.435, 21.299], [7.44, 3.026, 20.812], [5.676, 8.321, 22.76], [5.696, 9.352, 19.179], [3.931, 8.28, 20.802], [9.12, 1.521, 18.965], [2.156, 5.338, 17.71], [2.251, 4.096, 19.23], [2.685, 3.38, 14.254], [5.738, 10.433, 17.394], [0.583, 6.512, 17.254], [7.435, 8.275, 20.804], [3.929, 5.553, 21.005], [0.428, 4.102, 17.307], [3.934, 0.306, 20.998], [5.68, 4.441, 21.296], [2.182, 3.066, 22.766], [7.46, 9.236, 17.183], [5.468, 4.223, 18.92], [6.083, 2.924, 14.771], [0.428, 7.027, 22.388], [9.395, 0.341, 14.818], [3.832, 8.124, 18.683], [9.179, 0.62, 22.812], [9.222, 9.399, 19.185], [7.432, 5.552, 21.004], [2.177, 4.439, 21.295], [3.932, 3.028, 20.809], [5.718, 5.362, 15.916], [8.562, 3.227, 14.367], [9.652, 5.406, 17.708], [7.452, 3.72, 17.138], [5.313, 5.469, 17.607], [4.262, 9.176, 17.057], [2.078, 10.237, 15.712], [2.188, 6.829, 19.099], [9.385, 3.886, 11.836]]}, "structure_after_r2SCAN": {"cell_angstrom": [10.5, 10.5, 28.0], "elements": "O O O O O Si Si O Si Si Si Si O O O O O O Si O O O Si O Si Si O Si Si O O O O O O Si O O O O Si O O O O Si Si Si O O O Si Si Si O O O O O O O Si O O O Si O O Si Si O O Hf Hf O Hf Hf O Hf O O O O O Hf O O O O Hf O O Hf Hf Hf Hf Hf O Hf O O Hf Hf O O O O O O O O Hf O O Hf O Hf O O O O O Hf O O Hf O O O O O Hf O O O O Hf O Hf O O O Hf O O O Ge O Ge O Rb O Rb", "tags": "111000101010110100111100010011000101110011101011010100111101110001110000212121122211121111122121111122212111222222222221211111122122211121121222111111111", "positions_angstrom": [[7.753, 0.453, 10.18], [1.42, 8.04, 9.716], [9.875, 8.881, 12.85], [3.056, 2.138, 5.301], [9.836, 2.84, 7.594], [6.588, 8.017, 8.55], [9.575, 7.909, 11.613], [6.633, 6.939, 7.346], [2.614, 9.149, 9.974], [5.746, 5.693, 6.858], [5.745, 3.572, 11.336], [9.728, 3.36, 6.039], [9.499, 8.965, 10.335], [4.17, 1.128, 14.02], [7.892, 8.933, 8.396], [2.054, 10.366, 10.836], [4.562, 0.267, 6.468], [6.863, 2.815, 7.534], [6.666, 6.597, 11.366], [2.224, 2.365, 11.746], [6.878, 2.48, 11.767], [6.442, 7.252, 9.926], [1.737, 2.535, 6.134], [1.404, 1.349, 7.211], [3.181, 6.99, 6.714], [1.86, 6.572, 9.189], [0.522, 5.616, 8.543], [4.098, 9.515, 7.335], [9.712, -0.054, 13.212], [4.254, 9.08, 13.464], [2.936, 9.624, 8.486], [5.341, 8.984, 8.224], [10.031, 4.957, 6.164], [0.205, 0.877, 12.315], [1.696, 6.51, 6.313], [1.274, 1.221, 11.153], [3.841, 8.526, 10.815], [2.746, 7.128, 12.689], [3.284, 7.019, 8.348], [5.412, 4.876, 8.22], [5.152, -0.058, 13.651], [0.52, 1.695, 9.753], [6.615, 4.966, 11.3], [1.871, 3.975, 6.903], [4.374, 3.799, 12.146], [6.883, 3.196, 5.939], [1.741, 6.127, 11.93], [2.862, 3.482, 12.772], [3.531, 8.483, 6.212], [4.146, 6.123, 17.621], [0.426, 2.668, 5.179], [4.095, 7.971, 12.333], [5.512, 3.273, 8.334], [0.095, 1.511, 8.166], [0.219, 6.721, 11.707], [8.171, 7.072, 11.804], [2.351, 5.744, 10.459], [1.732, 4.693, 12.626], [6.562, 4.777, 5.809], [5.798, 0.092, 12.089], [8.249, 0.565, 12.75], [8.713, 9.971, 9.281], [9.449, 0.382, 8.068], [4.343, 6.039, 6.134], [8.344, 2.953, 5.331], [7.117, 0.874, 11.632], [5.372, 2.951, 9.878], [5.457, 7.071, 12.314], [0.892, 5.282, 7.004], [4.426, 1.811, 6.092], [4.299, 2.592, 7.515], [5.72, 2.302, 5.244], [7.604, 1.36, 22.483], [0.627, 2.217, 18.701], [2.351, 0.217, 22.902], [0.673, 7.744, 18.737], [4.103, 1.367, 22.482], [6.672, 6.172, 18.17], [9.466, -0.3, 17.565], [2.348, 5.47, 22.91], [0.601, 2.62, 20.904], [9.351, 7.91, 22.852], [0.33, 8.858, 17.145], [9.408, 6.469, 18.867], [4.071, 2.216, 18.735], [5.856, 0.216, 22.906], [6.362, -0.21, 14.715], [8.95, 5.448, 16.296], [3.771, 3.594, 17.163], [7.667, 2.27, 18.816], [0.229, 1.14, 17.103], [0.598, 5.145, 21.096], [4.099, 6.62, 22.48], [4.554, 2.683, 15.422], [9.352, 9.278, 21.373], [7.851, 1.246, 15.016], [7.726, 7.65, 18.824], [7.726, 0.881, 16.957], [7.658, 4.228, 15.521], [9.29, 3.819, 19.105], [9.349, 5.468, 22.913], [0.6, 1.363, 22.483], [5.852, 9.281, 21.377], [5.933, 1.105, 18.988], [5.851, 5.472, 22.909], [2.345, 9.011, 19.226], [2.403, 1.265, 18.743], [4.704, 1.264, 16.82], [7.604, -0.105, 21.085], [5.85, 2.658, 22.857], [9.352, 2.655, 22.865], [2.35, 9.284, 21.374], [2.348, 7.911, 22.846], [0.6, 7.871, 20.893], [7.602, 6.617, 22.482], [0.6, -0.102, 21.087], [9.351, 4.027, 21.39], [7.61, 2.618, 20.904], [5.847, 7.913, 22.852], [5.863, 8.843, 19.23], [4.102, 7.872, 20.894], [9.284, 1.151, 19.127], [2.358, 5.051, 17.856], [2.413, 3.74, 19.329], [2.972, 3.354, 14.337], [5.926, 10.123, 17.489], [0.797, 6.219, 17.298], [7.606, 7.867, 20.896], [4.1, 5.144, 21.097], [0.653, 3.814, 17.415], [4.104, -0.102, 21.09], [5.851, 4.032, 21.388], [2.353, 2.658, 22.857], [7.646, 8.928, 17.288], [5.666, 3.825, 19.04], [6.375, 2.599, 14.625], [0.599, 6.619, 22.479], [9.611, 0.127, 14.776], [3.938, 7.889, 18.783], [9.35, 0.212, 22.903], [9.401, 8.999, 19.277], [7.603, 5.144, 21.096], [2.348, 4.031, 21.386], [4.103, 2.62, 20.9], [5.664, 4.689, 15.875], [8.832, 2.949, 14.554], [9.856, 5.088, 17.76], [7.514, 3.352, 17.167], [5.508, 4.99, 17.647], [4.374, 8.972, 17.154], [2.253, 10.272, 15.91], [2.345, 6.531, 19.201], [9.541, 3.794, 12.119]]}, "run_times": ["melt and quench of 2 cells with the learned potential PET-MAD, 64 runs (153 atoms): 1,929 to 5,661 s each on 4 vCPUs (AMD EPYC, Intel Xeon).", "r²SCAN relaxation, 128 runs (153 atoms): 96 to 841 s each on 16 vCPUs (AMD EPYC, Intel Xeon).", "HSE06 single point, 4 runs (153 atoms): 446 to 728 s each on 16 vCPUs (AMD EPYC, Intel Xeon)."]}